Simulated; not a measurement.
{"formula": "BaZrS3", "space_group": "Pnma", "property": "a U for most anions' p and metals' d shells, and the gap", "method": {"name": "ACBN0, starting from the crystal as relaxed in r²SCAN+rVV10", "program": "Octopus 16.4; Quantum ESPRESSO 7.5", "run_in": "PBEsol+U by ACBN0", "as_run": ["Octopus calculated a U, less its J, for each shell below, from its own orbitals and occupations by ACBN0, self-consistently in PBEsol, without spin or spin–orbit coupling and with no atom moved."], "by_quantity": ["band gap: PBEsol with ACBN0's U's"], "in_general": "ACBN0 gives most anions' p shells and most metals' filled or filling d shells a U, from their Hartree–Fock energy, self-consistently in PBEsol without spin–orbit coupling. Its orbitals aren't orthogonalised, which can change gaps by 1 eV. A magnet starts from its ground state's order, and its orbitals' states aren't searched. On 67 crystals, four magnetic, our tests missed measured gaps by 0.5 eV on average, and by up to 2.4. Octopus calculates the U's and the bands, and Quantum ESPRESSO checks the gap with the same U's. Our own scripts read the gaps from them."}, "notes": ["Octopus calculated a U, less its J, for each shell below, from its own orbitals and occupations by ACBN0, self-consistently in PBEsol, without spin or spin–orbit coupling and with no atom moved.", "The band edges were sought on the k-mesh, and at the ground state's own edges and nearest valleys."], "values": {"band_gap_by_ACBN0_in_eV": 1.8, "mean_U_of_the_most_electronegative_anion's_p_shell_by_ACBN0_in_eV": 4.7}, "structure": {"cell": {"a": 7.098, "b": 9.993, "c": 7.011}, "sites": [["Ba", "4c", 0.0467, 0.25, 0.4902], ["Zr", "4a", 0, 0, 0], ["S", "4c", 0.4951, 0.25, 0.5633], ["S", "8d", 0.2105, 0.533, 0.7105]], "relaxed_in": "r²SCAN+rVV10", "starting_structure": "a calculated one from the Materials Project"}, "notes_on_the_results": {"notes": ["Hubbard U: Zr 4d 0.71, S1 3p 4.76 and S2 3p 4.69 eV. No other shell gets one. A state counts towards a U by its share on that shell, so the U is smaller, often by half, where the shell's band mixes with another.", "Band gap: those U's give 1.80 eV (Quantum ESPRESSO, which checks it, gives 1.81 eV). It is direct. In plain PBEsol, on the same structure, the gap is 0.90 eV."]}, "run_times": {"this_calculation": ["Octopus, PBEsol ACBN0 self-consistent DFT+U ground state with a second run without U (20 atoms, 2×2×2 k-mesh, 42×42×60 real-space grid): 39 min on 16 vCPUs (Intel Xeon)."]}}